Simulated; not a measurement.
{"formula": "C22H18CuN2O18Yb2", "space_group": "P-1", "property": "magnetic ordering temperature, exchange couplings and magnons", "method": {"name": "r²SCAN+rVV10 fit to collinear orders' energies, with a classical Monte Carlo", "program": "The DFT code and UppASD 6.0.2", "known_error": "Our tests had too few crystals with such spins to give its error."}, "notes": ["These values belong to the calculated collinear order, which may well not be the real one, and another order would have others.", "The couplings are from the energies of collinear orders, with the relaxed crystal held. 20 runs were made, in cells of up to 126 atoms. The k-meshes have 18 to 36 points.", "The Curie–Weiss temperature is much rougher than an ordering temperature, and can have the wrong sign where couplings compete.", "With the same couplings, quantum spins S would have mean-field and Curie–Weiss temperatures (S + 1)/S times as large as these classical ones.", "The remaining notes are on the crystal's structure and ground state.", "r²SCAN binds trivalent Yb too weakly, by about 0.6 eV for each Yb atom beyond its usual error, and divalent YbCl₂ by 0.4, in our tests against measurement. It also puts Yb's filled 4f levels too high, which narrows the gap of a compound of divalent Yb or closes it. r²SCAN binds monovalent Cu in oxides too weakly against divalent Cu and the metal, by about 0.1 eV for each Cu atom in our test against measurement. So it makes Cu₂O unstable against CuO and Cu, though the real one is stable.", "Beside the open 4f shell of trivalent Ce, Eu or Yb, the gap in r²SCAN+rVV10 usually opens at the 4f levels, and was 4 to 8 times too narrow in our tests on five oxides.", "r²SCAN+rVV10 can choose the wrong magnetic order, or give one to a crystal that really has none."], "caution": "Some of these results are doubtful; see the notes after them.", "values": {"curie_temperature_K": null}, "structure": {"cell": {"a": 6.455, "b": 7.861, "c": 12.916, "alpha": 102.68, "beta": 91.3, "gamma": 101.46}, "sites": [["N", "2i", 0.2137, 0.8899, 0.0498], ["H", "2i", 0.0037, 0.9465, 0.3666], ["H", "2i", 0.0767, 0.6302, 0.9799], ["H", "2i", 0.1023, 0.2244, 0.2963], ["H", "2i", 0.146, 0.8279, 0.2723], ["H", "2i", 0.1523, 0.3027, 0.4207], ["H", "2i", 0.2153, 0.8893, 0.5162], ["H", "2i", 0.3793, 0.9942, 0.4295], ["H", "2i", 0.3597, 0.5101, 0.0601], ["H", "2i", 0.3326, 0.2753, 0.8348], ["Yb", "2i", 0.4302, 0.5748, 0.6497], ["Cu", "1a", 0, 0, 0], ["C", "2i", 0.0875, 0.8362, 0.3513], ["C", "2i", 0.0731, 0.3313, 0.6496], ["C", "2i", 0.209, 0.7159, 0.0312], ["C", "2i", 0.2694, 0.8722, 0.436], ["C", "2i", 0.2739, 0.9205, 0.7757], ["C", "2i", 0.3522, 0.1974, 0.1179], ["C", "2i", 0.369, 0.6521, 0.0737], ["C", "2i", 0.3726, 0.0087, 0.1114], ["C", "2i", 0.3873, 0.7226, 0.4155], ["C", "2i", 0.4591, 0.045, 0.8447], ["C", "2i", 0.4618, 0.2277, 0.8663], ["O", "2i", 0.0932, 0.926, 0.8058], ["O", "2i", 0.1301, 0.3694, 0.5619], ["O", "2i", 0.1587, 0.4308, 0.7363], ["O", "2i", 0.2028, 0.2188, 0.0598], ["O", "2i", 0.2152, 0.2882, 0.3518], ["O", "2i", 0.3125, 0.8271, 0.6877], ["O", "2i", 0.4422, 0.6686, 0.3234], ["O", "2i", 0.43, 0.6464, 0.4885], ["O", "2i", 0.481, 0.3243, 0.1752]], "relaxed_in": "r²SCAN+rVV10", "starting_structure": "a measured one from the Crystallography Open Database"}, "ground_state": {"method": "r²SCAN+rVV10", "program": "dft", "energy_above_hull_meV_per_atom": 155, "magnetic_order": "ferrimagnetic", "kind_of_order_is_decided_in_this_method": false}, "notes_on_the_results": {"notes": ["Because of the f moments of Yb, none of the figures below is given as a value.", "They are fitted to E = −Σ J e·e over pairs of unit vectors, so a positive J favours parallel spins. There are 7 couplings, out to 7.3 Å, which take in those of longer bonds. Of the couplings, 4 are too small to tell from none, and taken as none. The fit misses the energies by 0.05 meV per spin, where those energies span 8.0 meV per spin. The spins are Yb 1.0 and Cu 1.0 μB, by the orders' net moments. Spin–orbit coupling is left out, and the functional describes the f moments of Yb badly, so what follows may be far from the truth. One of the orders lies 0.59 meV per spin below the calculated order.", "The chief couplings in meV, each with the first atom's number of such neighbours and how their spins lie: Yb–Cu −5.47 (1 at 5.74 Å, opposed), +0.48 (1 at 6.08 Å, opposed); Cu–Cu +0.17 (2 at 6.46 Å, parallel).", "All of one atom's couplings add up to: Yb +4.99, Cu +10.3 meV. In such a sum each counts as positive where it favours this order. In the model, parallel spins lie 6.7 meV per spin above this order, with the structure held.", "Cooled in UppASD, the model ends in a spiral or canted state, 0.53 meV per spin below this order. That gain is 13.4% of the cooled state's energy. In that state the Yb–Cu pairs at 6.08 Å that are opposed in this order have a mean cosine of +1.00, and the Cu–Cu pairs at 6.46 Å that are parallel in this order have a mean cosine of −1.00.", "In a classical Monte Carlo (UppASD) the cooled state orders at 0.52 K, against 32 K in mean field. That state isn't the collinear order that was calculated. Its couplings of over a twentieth of the strongest join the spins only into chains. The Monte Carlo's figure then rests on what little holds the order together, and on the shape of the sample that was simulated, so it isn't given as a value. Whether and where the real crystal orders would also depend on quantum fluctuations and on the anisotropy, which is left out. The Curie–Weiss temperature is −25 K for these classical spins. In a ferrimagnet the Curie–Weiss temperature describes only the susceptibility far above the transition, and says little about the transition itself.", "The remaining notes are on the crystal's structure and ground state.", "The magnetic order is undecided, since the lowest states are too close to rank with confidence.", "The ground state's band edges weren't searched for again with spin–orbit coupling, so its gap with that may be too wide."]}, "run_times": {"this_property": ["r²SCAN+rVV10 single point, 20 runs (spin-polarised): from 46 s (63 atoms, 36 k-points) to 93 s (126 atoms, 18 k-points) on 16 vCPUs (AMD EPYC), summing to 24 min.", "UppASD, classical Heisenberg Monte Carlo temperature scan with the model's ground state (3 spins and 5 couplings per cell, supercells of some thousands of spins): 34 s on 16 vCPUs (AMD EPYC).", "Together these used 6.5 vCPU-hours."]}}